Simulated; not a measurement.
{"formula": "Ti4Pt2In5", "space_group": "P2/m", "property": "relaxed structure and formation energy", "method": {"name": "r²SCAN", "program": "dft", "known_error": "On alloys and other crystals with few anions or none in our tests, it missed measured formation enthalpies by 0.05 eV per atom and volumes by 1.5% on average. Its competing phases and elements may have used any of our builds. Put on one zero, their energies agreed within 0.13 meV per atom in nine of ten, but about one magnetic run in fifty ended in another state."}, "notes": ["A learned potential took the relaxation's first steps, and DFT finished it. No distortion of lower symmetry was looked for, except any that an order of spins or orbitals brings, so the crystal may be unstable against one.", "The values with spin–orbit coupling rest on a further run, with no atom moved and the spins started along c. All the others leave it out.", "The hull is built from a list of measured and predicted phases of these elements, in the same method. Most of those were relaxed by a learned potential and then loosely by DFT, which in a few left the potential's cell as it was.", "In our tests the cohesive energies of 22 transition metals missed by 0.4 eV per atom on average, and a compound carries its elements' errors in proportion.", "The states at the Fermi level are averaged over about 0.1 eV.", "A label such as Ti1 counts that element's sites, in the structure's order.", "The formation energy is relative to ω-Ti (lower in r²SCAN than its usual form), fcc Pt and tetragonal In.", "Our list of phases has no other structure of this formula, so none was compared.", "r²SCAN can give a metal moments that are too large, or that the real one lacks, and can choose the wrong order."], "values": {"formation_energy_eV_per_atom": -0.504, "energy_above_hull_meV_per_atom": 33, "cohesive_energy_eV_per_atom": 4.33, "band_gap_eV": 0.0, "states_at_fermi_level_per_eV_per_atom": 0.35, "unenhanced_sommerfeld_coefficient_mJ_per_K2_per_mol_of_atoms": 0.82, "density_g_per_cm3": 9.13, "volume_Å3_per_atom": 19.11, "magnetic_order": "antiferromagnetic", "kind_of_order_is_decided_in_this_method": true, "net_moment_μB_per_formula_unit": 0.0, "formation_energy_with_spin_orbit_eV_per_atom": -0.503, "band_gap_with_spin_orbit_eV": 0.0, "states_at_fermi_level_with_spin_orbit_per_eV_per_atom": 0.35, "dimensions_of_bonding": 3, "is_polar": false, "nearest_neighbours_Å": {"Ti–Pt": 2.66, "Pt–In": 2.81, "Ti–In": 2.95}, "neighbours": {"Ti1": "4 Pt (2 at 2.71 and 2 at 2.73 Å), 6 In (2 at 3.02, 2 at 3.13 and 2 at 3.15 Å) and 2 Ti at 3.06 Å", "Ti2": "2 Pt at 2.66 Å (70° apart), 8 In at 2.95 to 3.18 Å and 2 Ti at 3.06 Å", "Pt": "6 Ti (2 at 2.66, 2 at 2.71 and 2 at 2.73 Å), 3 Pt (1 at 2.74 and 2 at 3.06 Å) and 2 In at 2.81 and 2.85 Å", "In1": "4 Ti at 2.95 Å and 6 In (2 at 2.96 and 4 at 3.06 Å)", "In2": "1 Pt at 2.85 Å, 6 Ti (2 at 3.02, 2 at 3.15 and 2 at 3.18 Å) and 5 In (3 at 3.06 and 2 at 3.22 Å)", "In3": "1 Pt at 2.81 Å, 5 In at 2.96 to 3.31 Å and 6 Ti (2 at 3.01, 2 at 3.03 and 2 at 3.13 Å)"}, "lowest_mixture_of_other_formulas": [{"formula": "Ti3Pt2In3", "space_group": "P-62m", "share_of_atoms": 0.693, "formation_energy_eV_per_atom": -0.642, "structure_is_from": "Alexandria"}, {"formula": "Ti2In5", "space_group": "P4/mbm", "share_of_atoms": 0.273, "formation_energy_eV_per_atom": -0.251, "structure_is_from": "the Materials Project"}, {"formula": "Ti3Pt", "space_group": "Pm-3n", "share_of_atoms": 0.035, "formation_energy_eV_per_atom": -0.694, "structure_is_from": "the Materials Project"}], "energy_above_that_mixture_meV_per_atom": 33}, "structure": {"cell": {"a": 7.429, "b": 3.06, "c": 9.273, "beta": 94.44}, "sites": [["Ti", "2m", 0.2818, 0, 0.5675], ["Ti", "2m", 0.3055, 0, 0.139], ["Pt", "2n", 0.4202, 0.5, 0.362], ["In", "1b", 0, 0.5, 0], ["In", "2n", 0.0352, 0.5, 0.3307], ["In", "2n", 0.3452, 0.5, 0.8613]], "relaxed_in": "r²SCAN", "before_relaxation": {"source": "a calculated one from the Alexandria database", "space_group": "P2/m", "cell": {"a": 7.478, "b": 3.096, "c": 9.256, "beta": 94.1}, "sites": [["Ti", "2m", 0.2854, 0, 0.5704], ["Ti", "2m", 0.302, 0, 0.1421], ["Pt", "2n", 0.4178, 0.5, 0.3631], ["In", "1b", 0, 0.5, 0], ["In", "2n", 0.0328, 0.5, 0.3323], ["In", "2n", 0.3489, 0.5, 0.8643]]}}, "run_times": {"relaxation_and_ground_state": ["The learned potential PET-MAD, first guess at the structure, which DFT may not use (11 atoms): 12 s on 4 vCPUs (AMD EPYC).", "r²SCAN single point, 2 runs (11 atoms): 17 s (48 k-points, spin-polarised) and 17 s (216 k-points, light settings) on 4 vCPUs.", "r²SCAN single point, 25 runs (spin-polarised): from 12 s (11 atoms, 216 k-points, light settings) to 44 s (22 atoms, 120 k-points, light settings) on 16 vCPUs (AMD EPYC), summing to 9.6 min.", "r²SCAN relaxation, 2 runs (11 atoms, 180 k-points, spin-polarised): 30 s (6 steps) and 47 s (5 steps) on 16 vCPUs (AMD EPYC).", "r²SCAN single point, 15 runs (22 atoms, 120 k-points, spin-polarised, light settings): 3.2 to 6.8 min each on 16 vCPUs, summing to 65 min.", "r²SCAN single point with band energies (11 atoms, 400 k-points, bands at 312 k-points, spin-polarised): 66 s on 16 vCPUs (AMD EPYC).", "r²SCAN single point with density of states (11 atoms, 108 k-points, 864-point k-mesh for the density of states, spin-polarised): 51 s on 16 vCPUs (AMD EPYC).", "r²SCAN+SOC single point with density of states (11 atoms, 108 k-points, 864-point k-mesh for the density of states): 2.5 min on 16 vCPUs (AMD EPYC).", "Together these used 21 vCPU-hours."]}}